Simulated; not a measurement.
{"formula": "AmHg2Cd", "space_group": "Fm-3m", "property": "plasma frequency and Fermi velocity", "method": {"name": "r²SCAN", "program": "The DFT code and BoltzTraP2 26.3.1", "known_error": "In our tests on 28 metals, its plasma frequencies missed the measured ones by 13% in the median and were mostly too high, most of all in the magnets Fe and FeSn, at 1.7 and 2.6 times the measured."}, "notes": ["BoltzTraP2 interpolated the bands from 2555 irreducible k-points. The sums over the Fermi surface are at 300 K, without spin–orbit coupling, averaged over magnetic domains. The plasma frequency is Drude's, unscreened. All electrons are taken to have one mean free path λ, which isn't calculated. Correlations that make electrons heavier are left out.", "In reality an actinide's 5f bands are much changed by spin–orbit coupling and by correlation, which are left out, so these figures are only a rough guide wherever those bands reach the Fermi level.", "These are the figures of the magnetic order that is given, and can change much with that order.", "The remaining notes are on the crystal's structure and ground state.", "Nearly all the compounds of Am from which the hull is built are copies of like elements' compounds, so a missing competing phase is likelier than usual.", "A partly filled 5f shell has several states in r²SCAN, and a calculation can end in one that is up to 0.1 eV per atom above the lowest, with another gap and another ranking of the magnetic orders. In our tests, r²SCAN's volumes for metals with moments on americium ran from 4 to 15% too large. In our tests against measurement, r²SCAN bound trivalent americium too weakly, by about 0.8 eV for each Am atom, and tetravalent by 0.4. So it can make americium divalent where it really isn't.", "The ground state's moments on americium are the spins alone, without the orbital moments that spin–orbit coupling brings. In trivalent americium, the usual kind, the orbital moment cancels the spin, so americium may really have no moment.", "DFT can miss strong correlation in the 5f bands of americium, so the real states at the Fermi level may be quite different.", "r²SCAN can give a metal moments that are too large, or that the real one lacks, and can choose the wrong order."], "caution": "The crystal's structure or ground state is in some doubt; see the notes after the results.", "structure": {"cell": {"a": 7.304}, "sites": [["Am", "4a", 0, 0, 0], ["Hg", "8c", 0.25, 0.25, 0.25], ["Cd", "4b", 0.5, 0.5, 0.5]], "relaxed_in": "r²SCAN", "starting_structure": "a guess, made by putting other elements into another crystal's structure, with its cell estimated from like compounds, by learned potentials and a fit to DFT's volumes"}, "values": {"plasma_frequency_eV": 3.51, "rms_fermi_velocity_1e5_m_per_s": 4.99, "resistivity_times_mean_free_path_1e-16_ohm_m2": 21.5}, "ground_state": {"method": "r²SCAN", "program": "dft", "energy_above_hull_meV_per_atom": 0, "magnetic_order": "antiferromagnetic"}, "notes_on_the_results": {"notes": ["On their own k-mesh, these sums have 0.46 states per eV and atom at the Fermi level.", "The remaining notes are on the crystal's structure and ground state.", "One compound that might be among its lowest competing phases, Am₁₃Cd₅₈ (structure by analogy, space group P6_3/mmc, with 142 atoms in its primitive cell), went uncalculated, so the energy above the hull may be too low.", "In its magnetic order, a distortion strains the crystal by up to 1.8%, which is averaged out in the structure that is given.", "Spin–orbit coupling takes the ground state's density of states at the Fermi level from 0.50 to 0.62 per eV per atom."]}, "run_times": {"this_property": ["r²SCAN single point with band energies, 15 runs (16 atoms, 864 k-points, spin-polarised): from 2.1 min (bands at 66 k-points) to 15 min (bands at 320 k-points) on 16 vCPUs (Intel Xeon), summing to 2.3 h.", "BoltzTraP2, band interpolation and Boltzmann transport, 6 runs (16 atoms, 20 bands): from 9 s (148 irreducible k-points) to 58 s (2,555 irreducible k-points) on 4 vCPUs, summing to 1.9 min.", "Together these used 36 vCPU-hours."]}}